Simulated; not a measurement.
{"formula": "Sc4RuPt2", "space_group": "R-3m", "property": "relaxed structure and formation energy", "method": {"name": "r²SCAN", "program": "dft", "known_error": "On alloys and other crystals with few anions or none in our tests, it missed measured formation enthalpies by 0.05 eV per atom and volumes by 1.5% on average. Its competing phases and elements may have used any of our builds. Put on one zero, their energies agreed within 0.13 meV per atom in nine of ten, but about one magnetic run in fifty ended in another state."}, "notes": ["A learned potential took the relaxation's first steps, and DFT finished it. No distortion of lower symmetry was looked for, except any that an order of spins or orbitals brings, so the crystal may be unstable against one.", "The values with spin–orbit coupling rest on a further run, with no atom moved. All the others leave it out.", "The hull is built from a list of measured and predicted phases of these elements, in the same method. Most of those were relaxed by a learned potential and then loosely by DFT, which in a few left the potential's cell as it was.", "In our tests the cohesive energies of 22 transition metals missed by 0.4 eV per atom on average, and a compound carries its elements' errors in proportion.", "The states at the Fermi level are averaged over about 0.1 eV.", "A label such as Sc1 counts that element's sites, in the structure's order.", "The formation energy is relative to hcp Sc (ferromagnetic in r²SCAN, unlike the real metal; the moments lower that metal by about 40 meV per Sc atom), hcp Ru and fcc Pt.", "Our list of phases has no other structure of this formula, so none was compared."], "structure": {"cell": {"a": 4.554, "c": 22.307}, "sites": [["Sc", "6c", 0, 0, 0.1248], ["Sc", "6c", 0, 0, 0.3759], ["Ru", "3a", 0, 0, 0], ["Pt", "6c", 0, 0, 0.2506]], "relaxed_in": "r²SCAN", "before_relaxation": {"source": "a calculated one from the Alexandria database", "space_group": "R-3m", "cell": {"a": 4.575, "c": 22.388}, "sites": [["Sc", "6c", 0, 0, 0.1249], ["Sc", "6c", 0, 0, 0.3759], ["Ru", "3a", 0, 0, 0], ["Pt", "6c", 0, 0, 0.2503]]}}, "values": {"formation_energy_eV_per_atom": -1.035, "energy_above_hull_meV_per_atom": 9, "cohesive_energy_eV_per_atom": 5.86, "band_gap_eV": 0.0, "states_at_fermi_level_per_eV_per_atom": 0.5, "unenhanced_sommerfeld_coefficient_mJ_per_K2_per_mol_of_atoms": 1.17, "density_g_per_cm3": 8.34, "volume_Å3_per_atom": 19.08, "magnetic_order": "none", "formation_energy_with_spin_orbit_eV_per_atom": -1.029, "band_gap_with_spin_orbit_eV": 0.0, "states_at_fermi_level_with_spin_orbit_per_eV_per_atom": 0.53, "dimensions_of_bonding": 3, "is_polar": false, "nearest_neighbours_Å": {"Sc–Pt": 2.78, "Sc–Ru": 2.78}, "neighbours": {"Sc1": "1 Ru at 2.78 Å, 4 Pt (3 at 2.79 and 1 at 2.80 Å) and 6 Sc (3 at 3.21 and 3 at 3.22 Å)", "Sc2": "4 Pt (3 at 2.78 and 1 at 2.80 Å), 3 Ru at 2.80 Å and 6 Sc (3 at 3.21 and 3 at 3.24 Å)", "Ru": "8 Sc (2 at 2.78 and 6 at 2.80 Å) and 6 Pt at 3.21 Å", "Pt": "8 Sc (3 at 2.78, 3 at 2.79 and 2 at 2.80 Å) and 3 Ru at 3.21 Å"}, "lowest_mixture_of_other_formulas": [{"formula": "Sc2RuPt", "space_group": "P4/mmm", "share_of_atoms": 0.571, "formation_energy_eV_per_atom": -1.041, "structure_is_from": "Alexandria"}, {"formula": "Sc2Pt", "space_group": "Pnma", "share_of_atoms": 0.429, "formation_energy_eV_per_atom": -1.047, "structure_is_from": "the Materials Project"}], "energy_above_that_mixture_meV_per_atom": 9}, "notes_on_the_results": {"notes": ["The relaxed crystal is itself among the listed phases, one from Alexandria.", "No lower state came from starting with parallel spins."]}, "run_times": {"relaxation_and_ground_state": ["The learned potential PET-MAD, first guess at the structure, which DFT may not use (7 atoms): 19 s on 4 vCPUs (AMD EPYC).", "r²SCAN single point, 5 runs (7 atoms): from 7 s (256 k-points, light settings) to 16 s (864 k-points) on 4 vCPUs (AMD EPYC), summing to 54 s.", "r²SCAN relaxation (7 atoms, 256 k-points, 6 steps): 15 s on 4 vCPUs (AMD EPYC).", "r²SCAN single point with band energies (7 atoms, 392 k-points, bands at 180 k-points): 23 s on 4 vCPUs (AMD EPYC).", "r²SCAN single point with density of states (7 atoms, 196 k-points, 1,568-point k-mesh for the density of states): 16 s on 4 vCPUs (AMD EPYC).", "r²SCAN+SOC single point with density of states (7 atoms, 196 k-points, 1,568-point k-mesh for the density of states): 17 s on 16 vCPUs (AMD EPYC).", "Together these used 13 vCPU-minutes."]}}